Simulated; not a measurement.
{"formula": "Na3MnH7", "space_group": "Fmm2", "property": "magnetic ground state among collinear orders", "method": {"name": "r²SCAN", "program": "dft", "known_error": "On insulators without a U in our tests, it told rightly whether a magnet has a net moment or is an antiferromagnet in 124 of 135, missed measured ordered moments by 0.4 μB on average, and gave an order to 9 of 22 that really have none. Its competing phases and elements may have used any of our builds. Put on one zero, their energies agreed within 0.13 meV per atom in nine of ten, but about one magnetic run in fifty ended in another state."}, "notes": ["The moments are spins alone, and a site's is that within a sphere whose radius is about 0.4 of its atom's shortest bond."], "caution": "Some of these results are doubtful; see the notes after them.", "structure": {"cell": {"a": 7.596, "b": 7.692, "c": 7.223}, "sites": [["Na", "4a", 0, 0, 0], ["Na", "8b", 0.25, 0.25, 0.233], ["Mn", "4a", 0, 0, 0.4735], ["H", "4a", 0, 0, 0.6956], ["H", "8c", 0, 0.2152, 0.4726], ["H", "8d", 0.1213, 0, 0.2994], ["H", "8d", 0.2013, 0, 0.5295]], "relaxed_in": "r²SCAN", "starting_structure": "a calculated one from the Alexandria database"}, "values": {"magnetic_order": "antiferromagnetic", "kind_of_order_is_decided_in_this_method": true, "net_moment_μB_per_formula_unit": 0.0, "site_moments_μB": {"Mn": [0.82, -0.82]}, "list_of_orders": [{"order": "the ground state's order (spins opposed in all of the Mn–Mn pairs at 5.24 Å, none at 5.28 Å and all at 5.41 Å)", "energy_meV_per_magnetic_atom": -3.6}, {"order": "spins opposed in all of the Mn–Mn pairs at 5.24 Å, all at 5.28 Å and none at 5.41 Å", "energy_meV_per_magnetic_atom": -3.4}, {"order": "spins opposed in half of the Mn–Mn pairs at 5.24 Å, half at 5.28 Å and half at 5.41 Å", "energy_meV_per_magnetic_atom": -2.3}, {"order": "spins opposed in none of the Mn–Mn pairs at 5.24 Å, all at 5.28 Å and all at 5.41 Å", "energy_meV_per_magnetic_atom": -2.1}, {"order": "parallel spins", "energy_meV_per_magnetic_atom": 0}]}, "ground_state": {"method": "r²SCAN", "program": "dft", "energy_above_hull_meV_per_atom": 22}, "notes_on_the_results": {"notes": ["By their coarse meshes of k-points, the list's energies can be several meV off.", "The crystal lies 22 meV per atom above another structure of this formula, one built by analogy with a form of Na₃RuH₇, in space group P4_2/mnm.", "Spins are opposed in all of the Mn–Mn pairs at 5.24 Å and in none at 5.28 Å. The spins form alternating (100) layers, 3.8 Å apart.", "This is the lowest state found from 11 collinear starts. The list's distances and energies, per Mn, are from rougher runs with fewer k-points, on the structure relaxed from parallel spins. With the full k-points, and relaxed only where that promised a gain, this state lies 3.6 meV per Mn below parallel spins. Relaxing this order promised next to no gain, so its structure is the one to which the parallel start relaxed. The list leaves out further states, from −1.7 up.", "Without a U, the gap in r²SCAN of a compound with moments on an open d shell can be several times too narrow."]}}